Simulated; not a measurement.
{"formula": "Hf2ZrS6", "space_group": "C2/m", "property": "relaxed structure and formation energy", "method": {"name": "r²SCAN+rVV10", "program": "dft", "known_error": "On layered crystals in our tests, it missed measured formation enthalpies by 0.08 eV per atom and volumes by 1.9% on average. Its competing phases and elements may have used any of our builds. Put on one zero, their energies agreed within 0.13 meV per atom in nine of ten, but about one magnetic run in fifty ended in another state."}, "notes": ["The values with spin–orbit coupling rest on a further run, with no atom moved. All the others leave it out.", "The hull is built from a list of measured and predicted phases of these elements, in the same method. Most of those were relaxed by a learned potential and then loosely by DFT, which in a few left the potential's cell as it was.", "In our tests the cohesive energies of 22 transition metals missed by 0.4 eV per atom on average, and a compound carries its elements' errors in proportion.", "A label such as S1 counts that element's sites, in the structure's order.", "The formation energy is relative to hcp Hf, ω-Zr (lower in r²SCAN+rVV10 than its usual form) and orthorhombic S₈.", "The gap in r²SCAN+rVV10 is typically 20 to 30% too narrow, by our tests."], "values": {"formation_energy_eV_per_atom": -1.795, "energy_above_hull_meV_per_atom": 8, "cohesive_energy_eV_per_atom": 6.0, "band_gap_eV": 1.18, "gap_is_direct": false, "least_direct_gap_eV": 1.31, "density_g_per_cm3": 5.12, "volume_Å3_per_atom": 23.08, "magnetic_order": "none", "formation_energy_with_spin_orbit_eV_per_atom": -1.793, "band_gap_with_spin_orbit_eV": 1.17, "least_direct_gap_with_spin_orbit_eV": 1.3, "dimensions_of_bonding": 2, "is_polar": false, "nearest_neighbours_Å": {"Hf–S": 2.54, "Zr–S": 2.56}, "neighbours": {"Hf": "6 S (4 at 2.54 and 2 at 2.55 Å) [HfS₆ octahedron]", "Zr": "6 S (4 at 2.56 and 2 at 2.57 Å) [ZrS₆ octahedron]", "S1": "2 Hf at 2.54 Å and 1 Zr at 2.57 Å", "S2": "3 Hf (1 at 2.54 and 2 at 2.55 Å)", "S3": "1 Hf at 2.54 Å and 2 Zr at 2.56 Å"}, "shortest_distances_of_other_pairs_Å": {"Hf–Hf": 3.64, "Zr–Zr": 3.65, "Hf–Zr": 3.65}, "lowest_mixture_of_other_formulas": [{"formula": "HfS2", "space_group": "P-3m1", "share_of_atoms": 0.667, "formation_energy_eV_per_atom": -1.806, "structure_is_from": "the Materials Project"}, {"formula": "ZrS2", "space_group": "P-3m1", "share_of_atoms": 0.333, "formation_energy_eV_per_atom": -1.796, "structure_is_from": "the Materials Project"}], "energy_above_that_mixture_meV_per_atom": 8}, "structure": {"cell": {"a": 15.978, "b": 3.648, "c": 7.338, "beta": 103.73}, "sites": [["Hf", "4i", 0.3328, 0, 0.6663], ["Zr", "2a", 0, 0, 0], ["S", "4i", 0.1654, 0, 0.0913], ["S", "4i", 0.1691, 0, 0.5766], ["S", "4i", 0.4965, 0, 0.7533]], "relaxed_in": "r²SCAN+rVV10", "before_relaxation": {"source": "a calculated one from the Alexandria database", "space_group": "C2/m", "cell": {"a": 17.304, "b": 3.661, "c": 8.07, "beta": 110.76}, "sites": [["Hf", "4i", 0.3328, 0, 0.6665], ["Zr", "2a", 0, 0, 0], ["S", "4i", 0.1595, 0, 0.1074], ["S", "4i", 0.1752, 0, 0.56], ["S", "4i", 0.4902, 0, 0.7686]]}}, "notes_on_the_results": {"notes": ["DFT reaches this structure both by itself and after a learned potential has taken the relaxation's first steps. No distortion of lower symmetry was looked for, except any that an order of spins or orbitals brings, so the crystal may be unstable against one.", "Through its 6 S, Hf shares edges with 4 Hf and 2 Zr. Through its 6 S, Zr shares edges with 4 Hf and 2 Zr.", "The strongest bonds, judged by their lengths, form layers, and the shortest contact between those is S–S at 3.75 Å.", "Another structure of this formula, one from our own calculations in space group P-31m, lies 7 meV per atom below the crystal. That structure has a formation energy of −1.802 eV per atom and 22.5 Å³ per atom, and is listed with 9 atoms in its primitive cell. On its own mesh of k-points, that structure's gap is 1.3 eV in r²SCAN+rVV10.", "No moments survive from a start with parallel spins.", "The band gap is indirect, from a point near k = (0, 0.12, 0) to the zone-boundary point k = (1, 0, 0). The least direct gap lies at a point near k = (0.32, 0.01, 0.09). Here k is in the reciprocal axes of the conventional cell."]}, "run_times": {"relaxation_and_ground_state": ["The learned potential PET-MAD, first guess at the structure, which DFT may not use (9 atoms): 15 s on 4 vCPUs (AMD EPYC).", "r²SCAN+rVV10 single point, 3 runs (9 atoms): from 7 s (36 k-points) to 15 s (60 k-points, spin-polarised) on 4 vCPUs (AMD EPYC), summing to 33 s.", "r²SCAN+rVV10 relaxation, 3 runs (9 atoms): from 15 s (36 k-points, 5 steps) to 18 s (36 k-points, 7 steps) on 4 vCPUs (AMD EPYC), summing to 50 s.", "r²SCAN+rVV10 relaxation (9 atoms, 200 k-points, 4 steps): 11 s on 16 vCPUs (AMD EPYC).", "r²SCAN+rVV10 single point with band energies (9 atoms, 60 k-points, bands at 105 k-points): 8 s on 16 vCPUs (AMD EPYC).", "r²SCAN+rVV10 single point with band energies, 3 runs (9 atoms, 60 k-points): from 10 s to 15 s (both of those: bands at 15 k-points) on 4 vCPUs (AMD EPYC), summing to 40 s.", "r²SCAN+rVV10+SOC single point with band energies (9 atoms, 36 k-points, bands at 12 k-points): 8 s on 16 vCPUs (AMD EPYC).", "Together these used 16 vCPU-minutes."]}}